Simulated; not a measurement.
{"formula": "KPbVO5", "space_group": "C2/c", "property": "band gap", "method": {"name": "HSE06, without phonons or spin–orbit coupling, but for the values that name the coupling", "program": "dft", "known_error": "In our tests on 25 oxides of early transition metals to which it gave 2 to 4 eV, HSE06 missed the measured gap, mostly an edge of absorption, by 0.4 eV on average, and was usually too wide."}, "notes": ["The change that spin–orbit coupling makes to the gap is from HSE06 made self-consistent with it.", "Coordinates of k are in the reciprocal axes of the conventional cell."], "structure": {"cell": {"a": 7.248, "b": 9.79, "c": 7.503, "beta": 114.09}, "sites": [["K", "4e", 0, 0.3416, 0.25], ["Pb", "4a", 0, 0, 0], ["V", "4e", 0, 0.6877, 0.25], ["O", "4e", 0, 0.0824, 0.25], ["O", "8f", 0.098, 0.2089, 0.625], ["O", "8f", 0.1825, 0.4173, 0.9088]], "relaxed_in": "r²SCAN", "starting_structure": "a calculated one from the Alexandria database"}, "values": {"band_gap_eV": 2.67, "gap_type": "indirect", "valence_top_at": "zone-boundary point k = (0.5, 0.5, 0)", "conduction_bottom_at": "zone-boundary point k = (0, 1, 0)", "least_direct_gap_eV": 2.8, "least_direct_gap_at": "zone-boundary point k = (0, 1, 0)", "band_gap_with_spin_orbit_eV": 2.69, "least_direct_gap_with_spin_orbit_eV": 2.8}, "ground_state": {"method": "r²SCAN", "program": "dft", "energy_above_hull_meV_per_atom": 22, "band_gap_eV": 1.77, "band_gap_with_spin_orbit_eV": 1.79, "magnetic_order": "none"}, "run_times": {"this_property": ["HSE06 single point with band energies, 2 runs (16 atoms): 13 s (18 k-points, bands at 2 k-points) and 25 s (45 k-points, bands at 5 k-points) on 16 vCPUs (Intel Xeon).", "HSE06+SOC single point with band energies (16 atoms, 18 k-points, bands at 2 k-points): 2.5 min on 16 vCPUs (Intel Xeon).", "Together these used 50 vCPU-minutes."]}}